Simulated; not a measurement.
{"formula": "Cu3O2(BO3)", "space_group": "P2_1/c", "property": "band gap", "method": {"name": "HSE06, without phonons or spin–orbit coupling", "program": "dft", "known_error": "In our tests on nine magnetic oxides of copper, HSE06's gap was always wider than the measured one, by 1.4 eV on average."}, "notes": ["HSE06's band edges were sought on its k-mesh, at points where the ground state's bands lie at or near their edges, and where its own levels pointed to a narrower gap. So a place that symmetry doesn't fix is usually taken from those bands, and is only rough.", "HSE06 can hold up moments and open a false gap in a compound of more than divalent copper that is really a metal.", "Coordinates of k are in the reciprocal axes of the conventional cell.", "The remaining notes are on the crystal's structure and ground state.", "r²SCAN can choose the wrong magnetic order, or give one to a crystal that really has none."], "structure": {"cell": {"a": 3.261, "b": 9.351, "c": 11.868, "beta": 93.62}, "sites": [["Cu", "2a", 0, 0, 0], ["Cu", "2d", 0.5, 0, 0.5], ["Cu", "4e", 0.0924, 0.0218, 0.2755], ["Cu", "4e", 0.3936, 0.7325, 0.6231], ["B", "4e", 0.3557, 0.7373, 0.3702], ["O", "4e", 0.013, 0.5831, 0.6434], ["O", "4e", 0.2065, 0.128, 0.4116], ["O", "4e", 0.307, 0.6725, 0.2671], ["O", "4e", 0.3368, 0.6587, 0.4672], ["O", "4e", 0.4408, 0.618, 0.872]], "relaxed_in": "r²SCAN", "starting_structure": "a calculated one from the Materials Project"}, "values": {"band_gap_eV": 1.13, "gap_type": "indirect, but nearly direct", "valence_top_at": "near k = (0.01, 0.18, −0.39)", "conduction_bottom_at": "Γ", "least_direct_gap_eV": 1.14, "least_direct_gap_at": "near k = (0, 0.06, 0.21)", "sizes_of_the_largest_moments_within_atomic_spheres_μB": {"Cu": 0.73, "O": 0.13}}, "ground_state": {"method": "r²SCAN", "program": "dft", "energy_above_hull_meV_per_atom": 24, "band_gap_eV": 0.19, "magnetic_order": "antiferromagnetic"}, "notes_on_the_results": {"notes": ["At their nearest, the two edges' k-points lie 0.24 Å⁻¹ apart."]}, "run_times": {"this_property": ["HSE06 single point with band energies, 5 runs (36 atoms, 24 k-points, spin-polarised): from 2.5 min to 2.9 min (both of those: bands at 10 k-points) on 32 vCPUs (AMD EPYC), summing to 13 min."]}}